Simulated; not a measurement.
{"what": "Modifying a surface, as before an etch: OH replaced by F, on a rearranged form of hydroxylated β-Ga₂O₃(010), with terminal OH and bridging OH", "coverage": "7 exchanges in the cell, which is 5.1 per nm², or 7/2 for each (1×1) cell of the unreconstructed face", "series": "The coverage changes, through 1, 3, 7 and 10 in the cell.", "method": "Plane-wave PAW DFT in our DFT code, with a smooth cutoff centred on 570 eV, a Γ-centred 2×2 mesh, a dipole correction, and Gaussian smearing of 0.02 eV, extrapolated to zero. Slabs and gases were relaxed in r²SCAN+rVV10. RPBE, rev-vdW-DF2 and HSE06 are single points on the r²SCAN+rVV10 structures and lattice, and of those only rev-vdW-DF2 has dispersion. The cell keeps the untreated lattice, so a modified layer can be strained. Energies have no zero-point, thermal or spin–orbit terms, and none is a barrier. Each slab's energy had a search for lower electronic states, spin-polarised ones included (a lighter one in HSE06). Each gas is the lowest of a few shapes, in each functional's own lowest spin, which needn't be the measured ground state.", "starting_surface": "Ga₄₈H₃₂O₈₈, over 137.4 Å². The slab was cut from the bulk crystal, with 6 planes, of which the lowest 2 are held. Water was split on it, at places that were sought with the learned potential PET-MAD and ranked in r²SCAN+rVV10. Its back has the same ending, which is held too. All that, and any count in its name, describes the surface as it was first made. A further search with nothing added, on learned potentials and then in DFT, found a rearranged form, which is the start here. Its energy against the first, in eV a cell, is -0.88 in r²SCAN+rVV10, +0.19 in RPBE and -0.45 in rev-vdW-DF2. Back bonds broken: 10 Ga–O. New ones: 11 Ga–O. It has 6 fewer OH and 3 more H₂O. Atoms other than H, N, O, S and halogens that lie over 1.2 Å from the first places that they best match: 7 Ga (up to 1.9 Å). A real surface needn't have this form.", "search": "Basin hopping with short anneals, on the learned potentials PET-MAD-XS and PET-MAD-S (1.6), which have no spin, tried 8,705 structures, with the added atoms on the surface, in its bonds and beneath it. The lowest from a search that began on the surface as it was first made was a start and a candidate too. The lowest structures with other added elements were also tried here, first on a learned potential. The surface's own atoms could move, but none was added or lost beyond the exchange, which fixes only the net composition. A structure didn't count if a molecule had come off (but for a hydride that hydrogen bonds hold), if two like added atoms had bonded, if one lay among the held atoms, or if it stood over 6 Å above the starting top. DFT calculated 18 of them and relaxed 16, with PET-MAD-S choosing the optimiser's steps. The lowest in this cell needn't be the real surface's form, nor one that it can reach.", "known_errors": "This surface's values haven't been checked against measurements. On elemental metals, r²SCAN+rVV10 overbound 14 measured adatoms by a mean 12% of their bonds (0.41 eV), and RPBE erred by 5%. Against nine measured enthalpies of reactions among main-group gases, the bare electronic energies were off by a mean 2% (0.16 eV) in r²SCAN+rVV10, 8% in RPBE, 5% in rev-vdW-DF2 and 2% in HSE06. Against four of tungsten's fluorides, which also lack spin–orbit coupling, r²SCAN+rVV10 overbound by a mean 7% (0.9 eV). Removal energies haven't been checked against measurements, and aren't etch rates. They can jump by several eV between coverages, with how well the hole heals. Of about 1,600 whose remaining atoms another calculation also reached, a fifth were over 10% lower with the rest in its lowest known form. RPBE's removal energies can be far below the others'. In one test each on Si, TiN and HfO₂, relaxing the slabs in RPBE at its own volume raised them by 1, 5 and 19% (up to 0.65 eV), which closed under a fifth of that difference. A second search, twice as hard and from another seed, ended over 0.05 eV a cell above or below the first in 3 of 78 plain overlayers, and in 33 of 76 rebuilt layers. Those 33 differed by a median 3% of the mean reaction energy (0.04 eV), and four by over 10%. On the same structures and one k-point, VASP differed from our DFT code by a mean 0.7% in both 173 reaction energies (0.01 eV) and 100 removal energies (0.03 eV).", "lowest_structure_in_r²SCAN+rVV10": "The added atoms lie on the surface, and break none of its back bonds. The starting surface had 1 H₂O more.", "reaction_energies_eV (negative is downhill)": [{"reaction": "OH(surface) + HF(g) → F(surface) + H₂O(g)", "mean_from_the_starting_surface": {"r²SCAN+rVV10": -0.27, "RPBE": -0.38, "rev-vdW-DF2": -0.23, "HSE06": -0.32}, "methods_on_its_sign": "they agree", "mean_from_3_to_7_in_the_cell": {"r²SCAN+rVV10": -0.21, "RPBE": -0.33, "rev-vdW-DF2": -0.16, "HSE06": -0.26}}, {"reaction": "OH(surface) + 1/2 F₂(g) → F(surface) + 1/2 O₂(g) + 1/2 H₂(g)", "mean_from_the_starting_surface": {"r²SCAN+rVV10": -0.6, "RPBE": -0.72, "rev-vdW-DF2": -0.52, "HSE06": -0.61}, "methods_on_its_sign": "they agree"}], "taking_off_an_atom": {"about": "The energy to take one atom of the surface into the gas, alone or with ligands from within 5 Å. PET-MAD-S ranked up to 12 unlike atoms that have enough within that reach, mostly with only their own and the nearest others, and DFT relaxed what the easiest of those left behind. That had no further search, so each value is an upper bound on its reaction's energy in this cell. A lone atom was taken from a modified site. Bonds and moves are net changes, since a like atom can drop into the hole. Only these products were tried.", "from_this_surface": [{"leaves_as": "GaF₃(g)", "its_unpaired_electrons_in_r²SCAN+rVV10": 0, "energy_eV": {"r²SCAN+rVV10": 6.26, "RPBE": 3.53, "rev-vdW-DF2": 5.24, "HSE06": 5.18}, "methods_on_the_sign": "they agree", "bonds_cut": {"Ga–O": 3, "Ga–F": 3}, "its_ligands": "It had 2 of its 3 ligands, and took 1 from other atoms.", "atoms_tried": 9, "largest_move_of_the_rest_Å": 0.61}]}, "the_modified_layer": {"about": "All in r²SCAN+rVV10, as means over each group. For the surface's own atoms, two numbers are the values before and after the modification. Bonds are judged by distance. A back bond joins two of the starting surface's atoms, other than H and terminal groups, and counts as broken once it's 25% longer or another atom has gone into it. ICOHP (more negative for a stronger covalent bond, and not a bond energy) and the bond order ICOBI come from our DFT code's own, still provisional projection, and compare only between bonds of the same elements. Bader's charges are left out where their basins are in doubt. Löwdin's depend on the projection, and show only trends.", "added_atoms": [{"atoms": "4 F, bonded to 1 Ga", "height_over_those_Å": 1.47, "Bader_charge_e": -0.75, "Löwdin_charge_e": -0.5, "F–Ga": {"length_Å": 1.784, "range_Å": [1.74, 1.82], "ICOHP_eV": -6.68, "ICOBI": 0.61}}, {"atoms": "2 F, bonded to 2 Ga", "height_over_those_Å": 0.91, "Bader_charge_e": -0.77, "Löwdin_charge_e": -0.45, "F–Ga": {"length_Å": 1.933, "range_Å": [1.9, 1.96], "ICOHP_eV": -4.37, "ICOBI": 0.36}}, {"atoms": "1 F, bonded to 3 Ga", "height_over_those_Å": 0.33, "Bader_charge_e": -0.79, "Löwdin_charge_e": -0.42, "F–Ga": {"length_Å": 2.045, "ICOHP_eV": -3.18, "ICOBI": 0.26}}], "lowest_and_highest_added_atom_over_the_starting_top_Å": [-2.33, -0.51], "mean_distance_to_the_nearest_like_added_atom_Å": {"F": 3.14}, "the_surface's_atoms": [{"atoms": "9 Ga, bonded to 1 F of the added atoms", "rise_Å": -0.01, "Bader_charge_e": [2.0, 2.03], "change_of_Löwdin_charge_e": 0.05, "back_bonds_an_atom": {"before": 5.0, "kept": 4.3, "lost_in_the_exchange": 0.7}, "kept_back_bonds": {"to": "O", "length_Å": [1.941, 1.93], "ICOHP_eV": [-4.87, -4.97], "ICOBI": [0.479, 0.488]}}, {"atoms": "1 Ga, bonded to 2 F of the added atoms", "rise_Å": 0.11, "Bader_charge_e": [1.99, 2.07], "change_of_Löwdin_charge_e": 0.14, "back_bonds_an_atom": {"before": 4.0, "kept": 3.0, "lost_in_the_exchange": 1.0}, "kept_back_bonds": {"to": "O", "length_Å": [1.938, 1.905], "ICOHP_eV": [-4.79, -4.99], "ICOBI": [0.484, 0.5]}}], "broken_back_bonds_in_the_cell": 0}, "levels_eV": {"about": "The edges are the highest filled and lowest empty levels on the mesh, from the vacuum over the top face. The whole slab's are often states of its untreated back, so the upper half's take only levels with a third or more of their weight above about the starting slab's middle, and can jump by 1 eV or more as a level crosses that share. They are a thin slab's, which may be surface states, and aren't the bulk's ionisation energy or electron affinity.", "edges": {"r²SCAN+rVV10": {"before": {"whole_slab": [-6.31, -2.84], "upper_half": [-6.39, -2.84]}, "after": {"whole_slab": [-7.48, -3.97], "upper_half": [-7.56, -3.97]}}, "HSE06": {"before": {"whole_slab": [-7.13, -2.46], "upper_half": [-7.17, -2.46]}, "after": {"whole_slab": [-8.35, -3.62], "upper_half": [-8.38, -3.62]}}}, "rise_of_the_vacuum_level_over_the_held_atoms'_potential": {"r²SCAN+rVV10": 1.19, "RPBE": 1.15, "rev-vdW-DF2": 1.14, "HSE06": 1.23}}, "other_structures": {"others_that_r²SCAN+rVV10_relaxed_to_within_0.01_to_0.2_eV_a_cell": 7, "some_with_other_sites_or_bonds (which needn't be the next lowest)": [{"r²SCAN+rVV10_energy_above_this_one_eV_a_cell": 0.12, "added_atoms": "4 F bonded to 2 Ga; 3 F bonded to 1 Ga. Broken bonds of the surface's own: 0."}, {"r²SCAN+rVV10_energy_above_this_one_eV_a_cell": 0.33, "added_atoms": "4 F bonded to 2 Ga; 3 F bonded to 1 Ga. Broken bonds of the surface's own: 1. New ones: 1."}]}, "structure": {"about": "Relaxed in r²SCAN+rVV10, in Cartesian Å, and without its 84 deepest atoms.", "cell": [[11.595, 0.0, 0.0], [-2.913, 11.854, 0.0], [0.0, 0.0, 31.0]], "added": ["F -0.33 8.04 13.26", "F 4.30 11.75 12.95", "F 4.67 7.77 12.90", "F 9.97 4.21 12.82", "F 2.81 6.01 11.75", "F 8.61 9.96 11.49", "F 0.09 9.86 11.44"], "others": ["H 1.45 0.53 13.60", "H 7.20 11.12 13.52", "H 1.37 11.01 13.48", "O 10.13 0.06 12.98", "O 4.21 4.18 12.97", "O 1.38 11.82 12.96", "O -1.49 11.67 12.95", "H 5.05 4.71 12.82", "H 3.52 4.85 12.70", "H -0.34 5.45 12.39", "H 9.05 5.47 12.15", "H 5.56 6.51 12.10", "H 7.50 5.99 11.99", "O 6.05 5.69 11.87", "O 8.50 6.22 11.84", "Ga 5.77 0.00 11.72", "Ga 11.56 0.05 11.71", "Ga 8.68 0.02 11.69", "Ga 2.85 0.02 11.69", "O 0.02 5.92 11.61", "Ga 4.43 8.96 11.60", "Ga 10.01 2.90 11.56", "O 2.74 1.90 11.56", "O -0.01 1.96 11.55", "O 8.53 1.89 11.55", "Ga -0.15 7.83 11.55", "O 5.75 1.91 11.54", "O 2.86 9.92 11.53", "Ga 4.22 2.90 11.52", "O 5.89 10.00 11.51", "O 1.45 0.02 10.31", "O 7.22 0.06 10.28", "O 1.37 11.76 10.27", "O 7.23 11.82 10.26", "O 1.29 7.91 10.23", "Ga 7.15 2.10 10.20", "Ga 1.36 2.09 10.20", "Ga 2.83 6.84 10.17", "Ga 7.23 9.81 10.14", "Ga 5.89 5.01 10.14", "Ga 8.64 7.03 10.12", "O -1.33 7.87 10.12", "O 4.35 7.86 10.09", "Ga 1.62 9.82 10.09", "O 4.33 4.03 10.07", "Ga 0.07 4.91 10.05", "O 10.10 3.98 10.05", "O 7.08 7.93 10.03", "O 7.38 3.96 10.02", "O 1.60 3.95 10.01", "Ga -1.47 10.81 8.76", "Ga 4.34 1.02 8.74", "Ga 10.14 1.04 8.74", "Ga 4.35 10.88 8.72", "O 8.54 9.92 8.70", "O 5.93 1.91 8.69", "O 0.15 1.90 8.69", "O 0.12 9.78 8.67", "O 2.79 2.04 8.67", "O 8.57 2.05 8.65", "O 5.87 9.82 8.64", "Ga 8.75 4.07 8.63", "O 2.78 9.92 8.63", "Ga 5.68 7.83 8.62", "Ga 2.98 4.04 8.62", "O 8.69 5.99 8.61", "O 2.83 5.96 8.59", "O 5.79 5.93 8.58", "O 0.03 5.94 8.55", "Ga -0.16 7.82 8.54"]}, "run_times": ["r²SCAN+rVV10 relaxation of the starting surface in our DFT code, with other functionals' single points, 2 runs (168 atoms): 1,103 to 1,606 s each on 16 vCPUs (AMD EPYC, Intel Xeon Platinum 8488C).", "r²SCAN+rVV10 relaxations of a gas in our DFT code, with other functionals' single points, 6 runs (2 to 4 atoms): 29 to 1,851 s each on 8 vCPUs (AMD EPYC, Intel Xeon).", "r²SCAN+rVV10 relaxations with the treatment undone, in our DFT code (168 atoms): 658 s on 16 vCPUs (Intel Xeon 6975P-C).", "HSE06 single points in our DFT code, from r²SCAN+rVV10's states, 2 runs (161 to 168 atoms): 64 to 98 s each on one H100.", "basin hopping on the learned potentials PET-MAD-XS and PET-MAD-S (1.6), 3 runs (161 atoms): 3,498 to 4,225 s each on 16 vCPUs (AMD EPYC, Intel Xeon).", "r²SCAN+rVV10 relaxations of a coverage's candidates in our DFT code, with other functionals' single points (161 atoms): 6,785 s on 16 vCPUs (Intel Xeon 6975P-C).", "relaxations with a learned potential, and not DFT (161 atoms): 2 s on one shared H100.", "r²SCAN+rVV10 relaxations of the surfaces that products leave behind, in our DFT code, with other functionals' single points (157 atoms): 1,297 s on 16 vCPUs (Intel Xeon 6975P-C)."]}